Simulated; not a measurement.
{"formula": "In2O3", "space_group": "Ia-3", "property": "point defect", "of": {"defect": "Ga on In's site", "site": ["In", "8a", 0, 0, 0]}, "method": {"name": "HSE06 supercell at one k-point, with the atoms relaxed from where r²SCAN left them after a search in PBEsol, and corrected for its size, with r²SCAN's changes of energy in a larger supercell of 160 atoms", "program": "VASP 6.6.1, with our DFT code for the band gap and the permittivities, and pydefect 0.10.1 for the correction", "known_error": "This sort of defect wasn't checked systematically, but donors' levels deeper than 0.1 eV were 0.3 eV from measured ones on average, and anion vacancies' 0.5 eV; those tests had no larger supercell and no relaxation in the hybrid. This method failed a later check on impurities of many sorts, though it would have passed without the cases in Ge. It missed 11 of 52 measured levels, and we allowed at most a fifth. With each missed one put at a band edge, it was off by 17% of the gap on average, and a guess of mid-gap by 24%. That leaves out 54 more, which it hadn't settled or hadn't been run for. Of the 33 in hosts other than Ge it missed 2, and was off by 9%, against that guess's 24%."}, "notes": ["An electron that might trap itself beside it wasn't sought. An element's sites are numbered in the order in which the structure lists them.", "The remaining notes are on the crystal's structure and ground state.", "The gap of an oxide of Zn, Cd, In or tetravalent Sn in r²SCAN is often half the real one."], "caution": "Some of these results are doubtful; see the notes after them.", "structure": {"cell": {"a": 10.158}, "sites": [["In", "8a", 0, 0, 0], ["In", "24d", 0.2839, 0, 0.25], ["O", "48e", 0.0954, 0.1402, 0.6321]], "relaxed_in": "r²SCAN", "starting_structure": "a measured one from the Crystallography Open Database"}, "values": {"stable_charges": null, "transition_levels": null}, "ground_state": {"method": "r²SCAN", "program": "our DFT code", "energy_above_hull_meV_per_atom": 0, "magnetic_order": "none"}, "notes_on_the_results": {"notes": ["Charges from +2 to −2 were calculated, in a supercell of 80 atoms whose images lie 10.2 Å apart. There, at one mean-value k-point, away from Γ, VASP relaxed 41 defect structures with PBEsol, and then, with r²SCAN, the best at each charge that the defect held. A relaxation stops, often at its first step in the second functional, once it is predicted to gain under 4 meV more in the first or 8 meV in the second, and that gain is counted. One that runs out of steps may have up to 50 meV left. The size correction (after Kumagai and Oba) uses a static permittivity of 10.5. Each of two sites of In had its own search through the charges. The numbers here are for the site In1, on which the defect costs least in r²SCAN, to within 0.1 eV, in mid-gap.", "VASP then relaxed the perfect cell and three of the defect's structures in HSE06, on the same lattice. The perfect cell's atoms hardly moved. The valence-band top is the perfect cell's highest level, moved by r²SCAN's step from its k-point to the true top, and the gap of 2.6 eV is HSE06's by our DFT code.", "With r²SCAN, VASP also relaxed the states that are stable or nearly so in a larger supercell, of 160 atoms whose images lie 14.4 Å apart, and corrected them likewise. That changed their energies by −0.11 eV at +2, −0.03 eV at +1 and −0.01 eV at 0. HSE06 wasn't run in that cell, and its energies at those charges are given the same changes.", "Its levels in HSE06 aren't settled, since the study in r²SCAN, with self-interaction taken out, traps a hole on it, and the hybrid binds it less than that study does, and by under 0.6 eV if at all, starting from a structure from that study.", "Counting from the valence-band top, the study from r²SCAN's energies, in the same gap, has (+2/+1) unsettled at 0.11 eV; (+1/0) at 0.41 eV. That study's energy at a charge of +1 isn't plain r²SCAN's, whose self-interaction tends to spread a carrier. The trapped hole's energy is taken from its orbital, as calculated in the same structure without that carrier. Not all of that study's levels are settled.", "These further numbers aren't settled. By HSE06's own states, at +2, +1 and 0, the metastable (+1/0) lies 0.21 eV above the valence-band top, and (+2/0) lies 0.41 eV above the valence-band top."]}, "run_times": {"this_property": ["Our DFT code, r²SCAN single point (40 atoms, 3×3×3 k-mesh): 7 s on 4 vCPUs (AMD EPYC).", "Our DFT code, HSE06 single point with band energies (40 atoms, 3×3×3 k-mesh, bands at 4 k-points): 1.7 min on 32 vCPUs (AMD EPYC).", "Our DFT code, r²SCAN single point with band energies (40 atoms, 32 k-points, bands at 4 k-points): 18 s on 4 vCPUs (AMD EPYC).", "Our DFT code, r²SCAN DFPT Γ-point phonons, permittivity and Born charges with their ground state (40 atoms, 3×3×3 k-mesh, 3×3×3 k-mesh for the density and further k-points of its own for the field's response): 2.6 min on 16 vCPUs (AMD EPYC).", "pydefect, finite-size charge corrections, 54 runs: 2 to 5 s each on 4 vCPUs, summing to 2.1 min.", "Its runs, timed or not, include those on the perfect crystal, and the semilocal search for the defect's structures."]}}